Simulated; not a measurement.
{"formula": "CsAuCl3", "space_group": "I4/mmm", "property": "an insulator's quasiparticle gap, as photoemission measures it", "method": {"name": "G₀W₀, starting from the crystal as relaxed in r²SCAN+rVV10", "program": "dft", "settings": {"start": "PBE"}, "as_run": ["G₀W₀ from PBE, by the DFT code, on the structure that r²SCAN+rVV10 relaxed in the DFT code, with the screening's full dependence on frequency and without spin–orbit coupling or phonons."], "by_quantity": ["band gap, least direct gap: G₀W₀ from PBE"], "in_general": "One step of many-body perturbation theory corrects a starting functional's band edges for screened exchange and correlation. Excitons, phonons and spin–orbit coupling, which usually lower absorption edges, are left out. Started from r²SCAN it averaged 0.1 eV above 24 simple solids' measured gaps, and started from HSE06 0.3, scattering by 0.2. From r²SCAN, shallow filled d levels left gaps too narrow, by 1.4 eV in CuCl and 0.5 in ZnO, probably partly because our basis is incomplete. The DFT code calculates the quasiparticle levels. Our own scripts extrapolate them in plane waves and k-points, interpolate the corrections onto the crystal's denser bands, and for heavy atoms may estimate spin–orbit coupling from its effect in r²SCAN.", "caveats": ["One step of GW depends on its start. From PBE it usually leaves gaps too narrow, most with shallow filled d levels, or where it more than doubles PBE's gap."]}, "notes": ["G₀W₀ from PBE, by the DFT code, on the structure that r²SCAN+rVV10 relaxed in the DFT code, with the screening's full dependence on frequency and without spin–orbit coupling or phonons."], "caution": "Some of these results are doubtful; see the notes after them.", "values": {"band_gap_by_G₀W₀_from_PBE_in_eV": 1.11, "least_direct_gap_by_G₀W₀_from_PBE_in_eV": 1.15, "excess_of_the_least_direct_gap_over_the_band_gap_by_G₀W₀_from_PBE_in_eV": 0.05}, "structure": {"cell": {"a": 7.342, "c": 10.799}, "sites": [["Cs", "4d", 0, 0.5, 0.25], ["Au", "2a", 0, 0, 0], ["Au", "2b", 0, 0, 0.5], ["Cl", "4e", 0, 0, 0.2143], ["Cl", "8h", 0.2744, 0.2744, 0]], "relaxed_in": "r²SCAN+rVV10", "starting_structure": "a measured one from the Crystallography Open Database"}, "notes_on_the_results": {"notes": ["Band gap by G₀W₀: 1.11 eV, indirect, from a point near k = (0.4, 0, 0) to a point near k = (0.5, 0, 0.17). At their nearest, the two edges' k-points lie 0.13 Å⁻¹ apart. The least direct gap is 1.15 eV, at a point near k = (0.46, 0, 0). Here k is in the reciprocal axes of the conventional cell.", "In PBE, G₀W₀'s two edge states lie 0.51 eV apart. With bare exact exchange in place of PBE's exchange and correlation they would lie 4.8 eV apart, so screening takes back 3.7 eV. The quasiparticles' weights Z are 0.68 at the top and 0.69 at the bottom.", "Convergence: 128 k-points, with the screening and the empty bands cut off at 100 eV, give an unconverged 1.12 eV. Extrapolating the mesh, from 64 and 128 points, changes that by +0.06 eV. Extrapolating the basis, by runs with harder PAW files and cutoffs of up to 260 eV on a coarser mesh, and by a remainder that is fitted to higher cutoffs in small cells, changes it by −0.07 eV. An edge lies between the mesh's points, where the correction is interpolated. The numerical error is about ±0.15 eV, mostly from carrying the basis's effect from the coarser mesh to the edge states."], "on_the_method": {"caveats": ["An edge lies between the mesh's points, where the correction is interpolated. The numerical error is about ±0.15 eV, mostly from carrying the basis's effect from the coarser mesh to the edge states."], "uncertainty_of_the_calculation": {"band gap": "0.15 eV"}}}, "run_times": {"this_calculation": ["G₀W₀@PBE quasiparticle energies with their ground state, 4 runs (10 atoms): from 72 s (4 k-points, 710 bands, 100 eV screening cutoff) to 8.5 min (4 k-points, 1,450 bands, 165 eV screening cutoff) on 4 vCPUs, summing to 15 min.", "G₀W₀@PBE quasiparticle energies with their ground state, 2 runs (10 atoms): 7.6 min (4×4×4 k-mesh, 710 bands, 100 eV screening cutoff) and 9.6 min (4 k-points, 2,820 bands, 260 eV screening cutoff) on 16 vCPUs (Intel Xeon).", "G₀W₀@PBE quasiparticle energies with their ground state (10 atoms, 128 k-points, 710 bands, 100 eV screening cutoff): 19 min on 60 vCPUs (AMD EPYC).", "r²SCAN+rVV10 single point with band energies, 2 runs (10 atoms, 75 k-points): 8 s (bands at 6 k-points) and 8 s (bands at 11 k-points) on 4 vCPUs (Intel Xeon).", "r²SCAN single point, 2 runs (10 atoms): 6 s (3×3×3 k-mesh) and 9 s (5×5×5 k-mesh) on 4 vCPUs.", "r²SCAN single point with band energies, 3 runs (10 atoms, 75 k-points): from 8 s (bands at 24 k-points) to 17 s (bands at 62 k-points) on 4 vCPUs, summing to 33 s.", "r²SCAN+SOC single point with band energies (10 atoms, 75 k-points, with a search for the band edges over many further k-points): 11 s on 16 vCPUs (AMD EPYC).", "Together these used 25 vCPU-hours."]}}